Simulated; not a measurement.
{"material": "amorphous Al₇₂B₂₈ oxynitride with 36% N", "nominal_atomic_percent": {"Al": 31.7, "B": 12.33, "N": 20.15, "O": 35.82}, "how_its_cells_were_made": "The learned potential PET-MAD-S 1.6 cooled 6 melts of about 100 atoms (starting temperature 3200 to 3900 K) at 89 to 110 K/ps, with its pressure corrected to DFT's, to 45% of their starting temperature, and then to 300 K in a few ps. VASP, in r²SCAN+rVV10 without spin, then relaxed each glass's atoms and volume at 0 K. Springs kept the hot anions from pairing. So fast a quench leaves more disorder than a real glass has, and the composition may really crystallise or unmix.", "caution": "Some of these results are doubtful; see the notes after them.", "cells": 6, "density": {"method": "The volume that VASP's r²SCAN+rVV10 gave after the learned potential's quench.", "known_error": "It was 4% from the measured density (root mean square) in 45 oxide glasses and dense films.", "g_per_cm3": 2.87}, "thermal_conductivity": {"method": "Calculated by the harmonic theory of Allen and Feldman, in r²SCAN+rVV10 without spin, by our plane-wave PAW DFT code. That relaxed each cell's atoms again at its volume, to 0.003 eV/Å, and found its force constants by perturbation theory, at 500 eV and Γ. They were interpolated to 4×4×4 wavevectors, with the long-ranged forces of the Born charges. A mode's diffusivity sums its couplings to the others by the heat flux, and we gave that sum's delta function a Gaussian's standard deviation of 1.7 meV, which is four spacings of the lower half of the modes. The modes have Bose–Einstein statistics, and the structure is frozen at every temperature. Anharmonicity, the long free paths of sound waves, any electrons' heat and a film's interfaces are left out.", "known_error": "It usually reads low, and it failed its check on films. For about 55 bulk oxide glasses at room temperature, it gave a median 0.8 of the measured value, and 0.65 to 1.1 for eight in ten. About a quarter of those were measured as diffusivities, which we multiplied by our own heat capacities. For 19 oxide and nitride films the median was 0.8 too, but that range was 0.5 to 1.6, and it predicted the changes between one laboratory's films no better than assuming none. In–Zn and In–Ga–Zn oxides read 0.45 to 0.75, and no oxide of Hf or Zr could be checked. Other temperatures are nearly unchecked, and the cold values can be much lower still, as Si₃N₄'s was at 100 K.", "numerical_tests": "In tests on three to fourteen oxide cells each, other k-points, a higher cutoff or HSE06 moved the value at 300 K by under 2%. Twice the atoms moved Al₂O₃'s by 2%, and SiO₂'s by −1 ± 8%. VASP's force constants, with our own sum, agreed within 3% in two cells.", "cautions": ["Some of these results are doubtful; see the notes after them."], "at_300_k_w_per_m_k": 1.28, "its_standard_error_over_the_cells": 0.03, "by_cell_at_300_k_w_per_m_k": {"1": 1.26, "2": 1.23, "3": 1.3, "4": 1.37, "5": 1.32, "6": 1.19}, "thermal_diffusivity_at_300_k_mm2_per_s": 0.557, "by_temperature_w_per_m_k": {"100 K": 0.503, "150 K": 0.789, "200 K": 1.0, "250 K": 1.16, "300 K": 1.28, "400 K": 1.43, "500 K": 1.52, "600 K": 1.57}, "notes_on_the_results": {"cautions": ["In cells 1, 2, 3 and 4, halving or doubling the Gaussian changes the value at 100 K by 11 to 13%."]}}, "minimum_thermal_conductivity": {"method": "Cahill and Pohl's formula, for comparison, with the speeds of sound from Voigt's averages of VASP's r²SCAN+rVV10 elastic constants. For those a learned potential proposed how the ions follow a strain.", "known_error": "For about 75 oxides and nitrides, the value at 300 K was a median 1.0 times the measured one, and 0.7 to 1.6 for eight in ten. Such cells' Young's moduli average about a fifth under the measured ones, so the speeds are probably a tenth low.", "longitudinal_and_transverse_speeds_km_per_s": [8.43, 4.65], "at_300_k_w_per_m_k": 1.5, "at_high_temperature_w_per_m_k": 2.0}, "thermodynamics": {"method": "Our harmonic sums over the same r²SCAN+rVV10 modes of our DFT code, at constant volume.", "known_error": "They weren't checked against measurements. They leave out anharmonicity, expansion, the glass transition and the configurational entropy.", "heat_capacity_j_per_g_k": {"100 K": 0.221, "150 K": 0.394, "200 K": 0.553, "250 K": 0.688, "300 K": 0.799, "400 K": 0.961, "500 K": 1.07, "600 K": 1.14}, "vibrational_entropy_at_300_k_j_per_k_and_mole_of_atoms": 11.8, "zero_point_energy_mev_per_atom": 104.0}, "vibrations": {"method": "Our sums over the same harmonic r²SCAN+rVV10 modes and Allen–Feldman diffusivities of our DFT code, with the cells pooled. A participation ratio is 1 where all atoms share a mode's energy equally.", "known_error": "They weren't checked against measurements. In four cells of various glasses, VASP's wavenumbers agreed within about 5 cm⁻¹ (root mean square). So small a cell describes the lowest band poorly, and overstates a localised mode's participation ratio.", "columns": ["per cent of the modes", "their mean diffusivity in mm²/s", "per cent of the conductivity at 300 K", "their mean participation ratio at Γ", "per cent of the infrared intensity at Γ, by the Born charges of every cell"], "by_wavenumber_per_cm": {"0 to 100": [1.8, 1.551, 8.4, 0.29, 0.2], "100 to 200": [9.7, 0.793, 22.2, 0.43, 1.2], "200 to 300": [12.8, 0.683, 23.6, 0.46, 2.7], "300 to 400": [13.0, 0.602, 18.9, 0.46, 5.7], "400 to 500": [10.8, 0.49, 11.2, 0.44, 7.0], "500 to 600": [10.7, 0.379, 7.1, 0.41, 11.1], "600 to 700": [10.9, 0.261, 4.1, 0.34, 14.0], "700 to 800": [9.4, 0.218, 2.4, 0.27, 15.3], "800 to 900": [7.5, 0.214, 1.5, 0.21, 9.5], "900 to 1000": [3.9, 0.118, 0.3, 0.11, 4.4], "1000 to 1100": [2.2, 0.064, 0.1, 0.07, 3.2], "1100 to 1200": [2.3, 0.101, 0.1, 0.07, 6.0], "1200 to 1300": [1.7, 0.131, 0.1, 0.07, 4.8], "1300 to 1400": [1.8, 0.155, 0.1, 0.06, 8.2], "1400 to 1500": [1.0, 0.114, 0.0, 0.04, 3.6], "1500 to 1600": [0.3, 0.07, 0.0, 0.02, 1.0], "1700 to 1800": [0.1, 0.053, 0.0, 0.02, 0.5], "1800 to 1900": [0.3, 0.037, 0.0, 0.02, 1.6]}}, "dielectric_response": {"method": "Perturbation theory in r²SCAN+rVV10 by our DFT code, on a shifted 2×2×2 mesh, with the ions' part from the harmonic modes at Γ. One soft mode can dominate that part in a cell, so these are medians over every cell.", "known_error": "These weren't themselves checked against measurements. In 356 oxide cells both constants were a median 2% above those of a method in VASP, whose static constant erred by about 25% against measured oxides. That one was 1.6 to 1.8 times too high for five of nine films with much La or Zr, and only 0.4 to 0.6 of the four highest measured constants, those of Nb₂O₅, SrTa₂O₆, LaLuO₃ and a bismuth borate.", "electronic_dielectric_constant": 3.22, "static_dielectric_constant": 8.19, "mean_born_charges_e": {"Al": 2.75, "B": 1.99, "N": -2.15, "O": -1.91}}, "notes_on_the_results": {"caution": ["In these cells, as last relaxed in r²SCAN+rVV10 by our DFT code, boron has only two neighbours within 2 Å at 6 of 74 sites. The learned potential's fast quench often leaves such atoms, which a real glass needn't have. In r²SCAN+rVV10, cells with them typically have a harmonic mode at 1,800 to 2,100 cm⁻¹, which cells without them lack."]}, "run_times": ["r²SCAN+rVV10 relaxation, perturbation theory with a field and Allen–Feldman sums in our DFT code, 6 runs (100 to 102 atoms): 294 to 358 s each on 16 vCPUs (AMD EPYC)."]}